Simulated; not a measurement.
{"formula": "Ba2PtAu3", "space_group": "Pmm2", "property": "Mössbauer parameters", "of": {"nucleus": "197Au"}, "method": {"name": "r²SCAN", "program": "dft", "known_error": "Those of linear gold(I) were 11 to 38% too small, and those of square-planar gold(III) up to 1.9 mm/s off, most of all where the measured one is near zero."}, "notes": ["Spin–orbit coupling is left out, which can move the gradients at and beside Pt and Au. In our tests it moved some heavy elements' by next to nothing, and Bi's in Bi₂Se₃ by over half.", "The line was fitted to shifts from −1.47 to +2.45 mm/s, so one outside that range may be further off."], "structure": {"cell": {"a": 4.294, "b": 4.734, "c": 8.212}, "sites": [["Ba", "1a", 0, 0, 0], ["Ba", "1b", 0, 0.5, 0.4773], ["Pt", "1c", 0.5, 0, 0.3172], ["Au", "1c", 0.5, 0, 0.6458], ["Au", "1d", 0.5, 0.5, 0.1591], ["Au", "1d", 0.5, 0.5, 0.8218]], "relaxed_in": "r²SCAN", "starting_structure": "a calculated one from the Alexandria database"}, "values": {"sites": {"Au1": {"isomer_shift_mm_per_s": null, "quadrupole_splitting_mm_per_s": 3.17, "Vzz_1e21_V_per_m2": 29.1, "asymmetry": 0.39, "Vzz_axis": "along a"}, "Au2": {"isomer_shift_mm_per_s": null, "quadrupole_splitting_mm_per_s": 3.58, "Vzz_1e21_V_per_m2": 33.1, "asymmetry": 0.34, "Vzz_axis": "along a"}, "Au3": {"isomer_shift_mm_per_s": null, "quadrupole_splitting_mm_per_s": 3.06, "Vzz_1e21_V_per_m2": 28.8, "asymmetry": 0.09, "Vzz_axis": "along a"}}}, "ground_state": {"method": "r²SCAN", "program": "dft", "energy_above_hull_meV_per_atom": 40, "magnetic_order": "none"}, "notes_on_the_results": {"notes": ["The parameters are for atoms at rest. Velocities are for the γ ray of 77.3 keV. The splitting has the sign of eQVzz, for the ground level's tabulated quadrupole moment Q of +547 mb (Stone, IAEA, INDC(NDS)-0833, 2021). A site's number counts its element's sites in the structure's order.", "At Au1 the isomer shift comes out as +5.05 mm/s.", "At Au2 the isomer shift comes out as +5.36 mm/s.", "At Au3 the isomer shift comes out as +5.16 mm/s.", "By Löwdin's projections in the DFT code, Au1's d orbitals hold 9.74 electrons, and dxy + dx²−y² − (dxz + dyz)/2 − dz² is −0.02, with z along the axis of Vzz; Au2's d orbitals hold 9.71 electrons, and dxy + dx²−y² − (dxz + dyz)/2 − dz² is −0.02, with z along the axis of Vzz; Au3's d orbitals hold 9.76 electrons, and dxy + dx²−y² − (dxz + dyz)/2 − dz² is −0.01, with z along the axis of Vzz. These counts move charge from anions to cations, so they compare only between sites with like neighbours, and to about 0.03 electron. A positive imbalance makes Vzz more positive, but uneven p orbitals, which aren't counted, often outweigh it.", "The isomer shift is against a source in Pt, from the density at the nucleus by a straight line that is fitted to the measured shifts of 12 sites. It misses those by nearly a fifth of their range, so the shift isn't given as a value."]}, "run_times": {"this_property": ["r²SCAN single point with electric field gradients (6 atoms, 2,352 k-points): 90 s on 4 vCPUs (Intel Xeon).", "r²SCAN single point with electric field gradients on a coarser k-mesh as a check (6 atoms, 1,100 k-points): 2.3 min on 4 vCPUs (Intel Xeon).", "r²SCAN single point (6 atoms, 540 k-points): 42 s on 4 vCPUs (AMD EPYC).", "Together these used 18 vCPU-minutes."]}}